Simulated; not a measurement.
{"material": "amorphous Si₇₈La₂₂ oxynitride with 35% N", "nominal_atomic_percent": {"La": 8.43, "N": 21.58, "O": 40.08, "Si": 29.9}, "how_its_cells_were_made": "The learned potential PET-MAD-S 1.6 cooled 6 melts of about 100 atoms (starting temperature 3700 to 4400 K) at 81 to 97 K/ps, with its pressure corrected to DFT's, to 45% of their starting temperature, and then to 300 K in a few ps. VASP, in r²SCAN+rVV10 without spin, then relaxed each glass's atoms and volume at 0 K. Springs kept the hot anions from pairing. So fast a quench leaves more disorder than a real glass has, and the composition may really crystallise or unmix.", "cells": 6, "density": {"method": "The volume that VASP's r²SCAN+rVV10 gave after the learned potential's quench.", "known_error": "It was 4% from the measured density (root mean square) in 45 oxide glasses and dense films.", "g_per_cm3": 3.65}, "thermal_conductivity": {"method": "Calculated by the harmonic theory of Allen and Feldman, in r²SCAN+rVV10 without spin, by our plane-wave PAW DFT code. That relaxed each cell's atoms again at its volume, to 0.003 eV/Å, and found its force constants by perturbation theory, at 500 eV and Γ. They were interpolated to 4×4×4 wavevectors, with the long-ranged forces of the Born charges. A mode's diffusivity sums its couplings to the others by the heat flux, and we gave that sum's delta function a Gaussian's standard deviation of 1.5 meV, which is four spacings of the lower half of the modes. The modes have Bose–Einstein statistics, and the structure is frozen at every temperature. Anharmonicity, the long free paths of sound waves, any electrons' heat and a film's interfaces are left out.", "known_error": "It usually reads low, and it failed its check on films. For about 55 bulk oxide glasses at room temperature, it gave a median 0.8 of the measured value, and 0.65 to 1.1 for eight in ten. About a quarter of those were measured as diffusivities, which we multiplied by our own heat capacities. For 19 oxide and nitride films the median was 0.8 too, but that range was 0.5 to 1.6, and it predicted the changes between one laboratory's films no better than assuming none. In–Zn and In–Ga–Zn oxides read 0.45 to 0.75, and no oxide of Hf or Zr could be checked. Other temperatures are nearly unchecked, and the cold values can be much lower still, as Si₃N₄'s was at 100 K.", "numerical_tests": "In tests on three to fourteen oxide cells each, other k-points, a higher cutoff or HSE06 moved the value at 300 K by under 2%. Twice the atoms moved Al₂O₃'s by 2%, and SiO₂'s by −1 ± 8%. VASP's force constants, with our own sum, agreed within 3% in two cells.", "at_300_k_w_per_m_k": 0.773, "its_standard_error_over_the_cells": 0.01, "by_cell_at_300_k_w_per_m_k": {"1": 0.743, "2": 0.775, "3": 0.754, "4": 0.794, "5": 0.821, "6": 0.753}, "thermal_diffusivity_at_300_k_mm2_per_s": 0.404, "by_temperature_w_per_m_k": {"100 K": 0.351, "150 K": 0.508, "200 K": 0.623, "250 K": 0.709, "300 K": 0.773, "400 K": 0.861, "500 K": 0.915, "600 K": 0.95}}, "minimum_thermal_conductivity": {"method": "Cahill and Pohl's formula, for comparison, with the speeds of sound from Voigt's averages of VASP's r²SCAN+rVV10 elastic constants. For those a learned potential proposed how the ions follow a strain.", "known_error": "For about 75 oxides and nitrides, the value at 300 K was a median 1.0 times the measured one, and 0.7 to 1.6 for eight in ten. Such cells' Young's moduli average about a fifth under the measured ones, so the speeds are probably a tenth low.", "longitudinal_and_transverse_speeds_km_per_s": [6.02, 3.32], "at_300_k_w_per_m_k": 1.1, "at_high_temperature_w_per_m_k": 1.2}, "thermodynamics": {"method": "Our harmonic sums over the same r²SCAN+rVV10 modes of our DFT code, at constant volume.", "known_error": "They weren't checked against measurements. They leave out anharmonicity, expansion, the glass transition and the configurational entropy.", "heat_capacity_j_per_g_k": {"100 K": 0.193, "150 K": 0.299, "200 K": 0.388, "250 K": 0.463, "300 K": 0.526, "400 K": 0.618, "500 K": 0.679, "600 K": 0.72}, "vibrational_entropy_at_300_k_j_per_k_and_mole_of_atoms": 15.2, "zero_point_energy_mev_per_atom": 96.1}, "vibrations": {"method": "Our sums over the same harmonic r²SCAN+rVV10 modes and Allen–Feldman diffusivities of our DFT code, with the cells pooled. A participation ratio is 1 where all atoms share a mode's energy equally.", "known_error": "They weren't checked against measurements. In four cells of various glasses, VASP's wavenumbers agreed within about 5 cm⁻¹ (root mean square). So small a cell describes the lowest band poorly, and overstates a localised mode's participation ratio.", "columns": ["per cent of the modes", "their mean diffusivity in mm²/s", "per cent of the conductivity at 300 K", "their mean participation ratio at Γ", "per cent of the infrared intensity at Γ, by the Born charges of every cell"], "by_wavenumber_per_cm": {"0 to 100": [6.9, 0.596, 16.3, 0.12, 0.8], "100 to 200": [12.7, 0.482, 23.3, 0.34, 3.0], "200 to 300": [12.2, 0.452, 19.5, 0.44, 2.9], "300 to 400": [12.5, 0.432, 17.0, 0.44, 5.0], "400 to 500": [11.7, 0.36, 11.6, 0.44, 9.8], "500 to 600": [7.2, 0.264, 4.4, 0.36, 5.1], "600 to 700": [6.0, 0.229, 2.6, 0.28, 4.7], "700 to 800": [6.5, 0.179, 1.7, 0.25, 8.1], "800 to 900": [6.8, 0.161, 1.3, 0.18, 18.5], "900 to 1000": [6.8, 0.182, 1.1, 0.16, 19.3], "1000 to 1100": [6.0, 0.221, 0.9, 0.16, 13.7], "1100 to 1200": [3.6, 0.181, 0.3, 0.08, 7.3], "1200 to 1300": [0.9, 0.066, 0.0, 0.03, 1.4], "1300 to 1400": [0.2, 0.019, 0.0, 0.02, 0.5]}}, "dielectric_response": {"method": "Perturbation theory in r²SCAN+rVV10 by our DFT code, on a shifted 2×2×2 mesh, with the ions' part from the harmonic modes at Γ. One soft mode can dominate that part in a cell, so these are medians over every cell.", "known_error": "These weren't themselves checked against measurements. In 356 oxide cells both constants were a median 2% above those of a method in VASP, whose static constant erred by about 25% against measured oxides. That one was 1.6 to 1.8 times too high for five of nine films with much La or Zr, and only 0.4 to 0.6 of the four highest measured constants, those of Nb₂O₅, SrTa₂O₆, LaLuO₃ and a bismuth borate.", "electronic_dielectric_constant": 3.29, "static_dielectric_constant": 10.2, "mean_born_charges_e": {"La": 3.95, "N": -2.29, "O": -1.98, "Si": 3.2}}, "run_times": ["r²SCAN+rVV10 relaxation, perturbation theory with a field and Allen–Feldman sums in our DFT code, 6 runs (99 to 102 atoms): 392 to 494 s each on 16 vCPUs (AMD EPYC)."]}